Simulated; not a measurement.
{"formula": "K4Ac3US8", "space_group": "R-3m", "property": "magnetic ground state among collinear orders", "method": {"name": "r²SCAN+rVV10", "program": "dft", "known_error": "On compounds of Ce, Yb and the actinides in our tests, it told rightly whether a magnet has a net moment or is an antiferromagnet in 29 of 41, and gave moments to 30 of 43 that have no magnetic order."}, "notes": ["The moments are spins alone, and a site's is that within a sphere whose radius is about 0.4 of its atom's shortest bond.", "The values with spin–orbit coupling rest on a further run, with no atom moved and the spins started along c. All the others leave it out. A small change in an actinide's spin doesn't show that the coupling matters little.", "A partly filled 5f shell has several states in r²SCAN, and a calculation can end in one that is up to 0.1 eV per atom above the lowest, with another gap and another ranking of the magnetic orders.", "The moments on uranium are the spins alone, without the orbital moment, which opposes the spin and is usually as large or larger. The real moments on uranium, and their order, may be quite different, or they may vanish.", "r²SCAN puts the filled 5f levels of uranium too high and the empty ones too low, so the real gap may be much wider than r²SCAN's.", "With spin–orbit coupling a gap in r²SCAN+rVV10 is usually too narrow, so it needn't be nearer the real one than the gap without."], "caution": "Some of these results are doubtful; see the notes after them.", "structure": {"cell": {"a": 8.691, "c": 21.868}, "sites": [["K", "3a", 0, 0, 0], ["K", "9e", 0.5, 0, 0], ["Ac", "9d", 0.5, 0, 0.5], ["U", "3b", 0, 0, 0.5], ["S", "6c", 0, 0, 0.2404], ["S", "18h", 0.1605, 0.8395, 0.5714]], "relaxed_in": "r²SCAN+rVV10", "starting_structure": "a calculated one from the Alexandria database"}, "values": {"magnetic_order": "antiferromagnetic", "kind_of_order_is_decided_in_this_method": false, "net_moment_μB_per_formula_unit": 0.0, "site_moments_μB": {"U": [2.61, -2.61]}, "with_spin_orbit": {"sizes_of_spin_moments_μB": {"U": 2.48}}, "without_it_on_the_same_k_points": {"sizes_of_spin_moments_μB": {"U": 2.61}}, "list_of_orders": [{"order": "the ground state's order (spins opposed in 2/3 of the U–U pairs at 8.69 Å and 2/3 at 8.85 Å)", "energy_meV_per_magnetic_atom": -0.9}, {"order": "spins opposed in 2/3 of the U–U pairs at 8.69 Å and 1/3 at 8.85 Å", "energy_meV_per_magnetic_atom": -0.8}, {"order": "spins opposed in none of the U–U pairs at 8.69 Å and all at 8.85 Å", "energy_meV_per_magnetic_atom": 0.0}, {"order": "parallel spins", "energy_meV_per_magnetic_atom": 0}]}, "ground_state": {"method": "r²SCAN+rVV10", "program": "dft", "energy_above_hull_meV_per_atom": 12}, "notes_on_the_results": {"notes": ["By their coarse meshes of k-points, the list's energies can be several meV off.", "The magnetic order is undecided, since the lowest states are too close to rank with confidence. One of them has a net moment of 3.0 μB per formula unit, and the values are for another. Spins are opposed in 2/3 of the U–U pairs at 8.69 Å and in 2/3 at 8.85 Å. The spins form alternating (012) layers, 6.2 Å apart. With its spins parallel, the net moment is 3.00 μB per formula unit, which counts the spin outside the spheres too. The spins lie 8.7 Å or more apart and hardly couple, so they would be paramagnetic at all but the lowest temperatures.", "This is the lowest state found from five collinear starts. The list's distances and energies, per U, are from rougher runs with fewer k-points, on the structure relaxed from parallel spins. With the full k-points, and relaxed only where that promised a gain, this state lies 0.6 meV per U below parallel spins. Relaxing this order promised next to no gain, so its structure is the one to which the parallel start relaxed. The gap depends on the order: in r²SCAN+rVV10 and on the same k-points, another state, with a net moment of 3.0 μB per formula unit, has a gap that is 0.09 eV narrower. The list leaves out the state without moments, which lies at +1912.", "The ground state's band edges weren't searched for again with spin–orbit coupling, so its gap with that may be too wide."]}}